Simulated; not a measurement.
{"formula": "ScPd2Si", "space_group": "Cmcm", "property": "orbital make-up of the electronic states", "method": {"name": "r²SCAN, with Löwdin's projections of the states", "program": "our DFT code", "known_error": "In our tests on 61 crystals, our DFT code and VASP agreed within 0.05 eV on a centre and 1 point on a share nine times in ten, but another choice of orbitals often changes a share by 10 to 60% of itself, and typically moves a centre by 0.1 eV, or by 0.3 for an early metal's d and 0.7 for a metal's p."}, "notes": ["Our DFT code projects the states on free atoms' orbitals, made orthogonal by Löwdin's method, and our own script averages over energy, so counts and shares are approximate.", "A shell's centre is the mean energy of the middle 80% of its filled states, over all its element's atoms, and its marks are the means around their 10% and 90% points. Its count includes its share of the bonds, so a formally empty shell has one too.", "Energies are from the Fermi level, and states are counted down to −12 eV, or −17 for Sc 3d and Si 3p. A shell may have gaps between its marks, so its centre is a mean and needn't be a level. Weight in a distant band can pull a mark far out, and the centre too.", "Densities of states are of both spins, and are converged to about 5%, except beside narrow peaks and in dips. Those at the Fermi level are averaged over about 0.1 eV, so beside a steep edge they take in its tail.", "The rest of the states lies in shells that aren't named, such as most elements' outer s, or in no orbital, as between the atoms. Most metals' empty p shells aren't projected on, so their neighbours' counts and shares take in part of that weight.", "The d shell of Sc is wide enough to take in part of the neighbours' states, so its weight in the filled states and at the Fermi level can be too high."], "caution": "The crystal's structure or ground state is in some doubt; see the notes after the results.", "structure": {"cell": {"a": 3.653, "b": 9.874, "c": 7.049}, "sites": [["Sc", "4c", 0, 0.0483, 0.25], ["Pd", "8f", 0, 0.3592, 0.0522], ["Si", "4c", 0, 0.7664, 0.25]], "relaxed_in": "r²SCAN", "starting_structure": "a calculated one from the Open Quantum Materials Database"}, "values": {"filled_shells": {"Sc 3d": {"electrons_per_atom": 1.8, "centre_eV": -2.25, "lower_mark_eV": -5.8, "upper_mark_eV": -0.4}, "Pd 4d": {"electrons_per_atom": 9.2, "centre_eV": -3.86, "lower_mark_eV": -5.6, "upper_mark_eV": -2.1}, "Si 3p": {"electrons_per_atom": 3.0, "centre_eV": -4.03, "lower_mark_eV": -6.2, "upper_mark_eV": -0.8}}, "states_at_the_fermi_level_per_eV_per_atom": 0.39, "mean_states_per_eV_per_atom_in_ranges_from_the_fermi_level": {"−1.5 to 0 eV": 0.44, "−0.3 to 0 eV": 0.34, "0 to 0.3 eV": 0.42, "0 to 1.5 eV": 0.49}, "shares_at_the_fermi_level_percent": {"Sc 3d": 36, "Si 3p": 26, "Pd 4d": 24, "the rest": 15}, "states_at_the_fermi_level_per_eV_per_atom_of_its_element": {"Sc 3d": 0.56, "Pd 4d": 0.18, "Si 3p": 0.4}}, "ground_state": {"method": "r²SCAN", "program": "our DFT code", "energy_above_hull_meV_per_atom": 12, "magnetic_order": "none"}, "notes_on_the_results": {"notes": ["Within 1.5 eV of the Fermi level the density of states, per eV and atom and averaged over about 0.1 eV, is highest (0.71) at +0.65 eV. It stays above half of that from −0.08 to +1.33 eV. Within 1.5 eV of the Fermi level it is lowest (0.29) at +1.40 eV.", "The remaining notes are on the crystal's structure and ground state.", "The crystal lies 12 meV per atom above another structure of this formula, one built by analogy with a form of LuPd₂Si, in space group Pnma."]}, "run_times": {"this_property": ["Our DFT code, r²SCAN single point with density of states (8 atoms, 500 k-points, 3,610-point k-mesh for the density of states): 29 s on 16 vCPUs (Intel Xeon)."]}}